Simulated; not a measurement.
{"formula": "Y2ScSi2", "space_group": "Immm", "property": "plasma frequency and Fermi velocity", "method": {"name": "r²SCAN", "program": "The DFT code and BoltzTraP2 26.3.1", "known_error": "In our tests on 28 metals, its plasma frequencies missed the measured ones by 13% in the median and were mostly too high, most of all in the magnets Fe and FeSn, at 1.7 and 2.6 times the measured."}, "notes": ["BoltzTraP2 interpolated the bands from 707 irreducible k-points. The sums over the Fermi surface are at 300 K, without spin–orbit coupling, averaged over magnetic domains. The plasma frequency is Drude's, unscreened. All electrons are taken to have one mean free path λ, which isn't calculated. Correlations that make electrons heavier are left out.", "These are the figures of the magnetic order that is given, and can change much with that order.", "The remaining notes are on the crystal's structure and ground state.", "r²SCAN can give a metal moments that are too large, or that the real one lacks, and can choose the wrong order."], "caution": "The crystal's structure or ground state is in some doubt; see the notes after the results.", "structure": {"cell": {"a": 4.19, "b": 6.004, "c": 8.935}, "sites": [["Y", "4i", 0, 0, 0.2967], ["Sc", "2b", 0, 0.5, 0.5], ["Si", "4g", 0, 0.2932, 0]], "relaxed_in": "r²SCAN", "starting_structure": "a calculated one from the Alexandria database"}, "values": {"plasma_frequency_eV": 2.08, "rms_fermi_velocity_1e5_m_per_s": 2.94, "resistivity_times_mean_free_path_1e-16_ohm_m2": 38.9, "lowest_plasma_frequency_eV": 1.22, "highest_plasma_frequency_eV": 2.98, "resistivity_times_mean_free_path_along_best_axis_1e-16_ohm_m2": 22.4, "resistivity_times_mean_free_path_along_worst_axis_1e-16_ohm_m2": 81.1}, "ground_state": {"method": "r²SCAN", "program": "dft", "energy_above_hull_meV_per_atom": 47, "magnetic_order": "antiferromagnetic"}, "notes_on_the_results": {"notes": ["The plasma frequency is 2.98 eV along b, 1.62 along a and 1.22 along c, with a root mean square of 2.08. On their own k-mesh, these sums have 0.43 states per eV and atom at the Fermi level.", "The resistivity times λ is 22.4 × 10⁻¹⁶ Ω m² along b, 49.8 along a and 81.1 along c, with a harmonic mean of 38.9.", "The remaining notes are on the crystal's structure and ground state.", "The crystal lies 47 meV per atom above another structure of this formula, one built by analogy with a form of Sm₂ScSi₂, in space group P4/mbm."]}, "run_times": {"this_property": ["r²SCAN single point with band energies, 5 runs (10 atoms, 384 k-points, spin-polarised): from 18 s (bands at 282 k-points) to 92 s (bands at 707 k-points) on 16 vCPUs, summing to 3.6 min.", "BoltzTraP2, band interpolation and Boltzmann transport, 3 runs (10 atoms, 12 bands): from 4 s (282 irreducible k-points) to 6 s (707 irreducible k-points) on 4 vCPUs (Intel Xeon), summing to 15 s.", "Together these used 58 vCPU-minutes."]}}